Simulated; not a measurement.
{"material": "amorphous SiO₂/largely crystalline HfO₂ with an oxide layer of 75% La and 25% Ba", "family": "dipole layers between amorphous silica and largely crystalline hafnia", "design": {"dopant": "La", "codopant": "Ba", "share": 25}, "added_cations_1e14_per_cm2": {"Ba": 1.81, "La": 5.44}, "method": "Learned potentials made this structure. NEP89 quenched the two films, and PET-MAD relaxed them, and then, with every mass set to 25 u, melted the middle of the stack at 5000 K, held it at 3200 K for 4.5 ps, cooled it to 1400 K in 9 ps and then to 100 K, and relaxed it. r²SCAN at 500 eV (PAW, Γ point, dipole correction) then relaxed it for up to 12 steps, towards 0.12 eV/Å. Atoms tagged 0 stayed where the potentials put them, and those tagged 2 moved as one body. The undoped stacks' and crystalline oxides' values were calculated beforehand in the DFT code, with the same PAW files. A threshold shift is the vacuum step of a blank, which is the same stack with a layer of HfO₂, less this stack's.", "check_against_measurements": "This method missed its check: for six elements, differences between mean shifts were 0.32 V off, where 0.25 was allowed and predicting no change gives 0.44. That supports a large change's direction, and not its size. The other quantities are unchecked. No measured shift was compared for Ba.", "limits": "There is no silicon channel, gate metal or fixed charge, and the layer was put at the interface by hand. The potentials have no explicit long-range electrostatics. PET-MAD's energies favour large dipoles more than r²SCAN's do, so it probably exaggerates differences between layers. The slab's free faces can set its gap. The melt's height is fixed by an assumed volume for each oxide, which the added thickness mostly repeats.", "note": "This is one small glass. Its step scatters from glass to glass by 0.6 to 1.2 V, depending on the layer, so only the mean of many is a prediction. A state's shares are as the DFT code divides it among the atoms, and another division would give other shares.", "zero_of_the_shifts": "The blank only adds HfO₂ to HfO₂, which should shift nothing, yet its vacuum step lies 0.26 ± 0.05 V from that of the stack with no layer, for an unknown cause. So the zero of these shifts is unsure by about that much, and those from the blank were mostly more negative than the measured ones.", "threshold_shift_of_all_cells_V": {"mean": -0.888, "standard_error": 0.074, "cells": 128, "mean_from_the_stack_with_no_layer": -0.624}, "r2SCAN": {"vacuum_step_hafnia_less_silica_eV": -0.068, "slab_gap_eV": 3.598, "highest_filled_state_shares": {"O": 0.96, "Si": 0.0, "Hf": 0.04, "La": 0.0, "Ba": 0.0}, "lowest_empty_state_shares": {"O": 0.56, "Si": 0.11, "Hf": 0.02, "La": 0.12, "Ba": 0.19}, "threshold_shift_V": -0.939, "largest_force_left_eV_per_angstrom": 0.11, "dopants": {"Ba": {"effective_coordination_number": 4.36, "oxygen_bond_angstrom": 2.696, "share_of_its_oxygens_on_Si": 0.6, "share_of_its_oxygens_on_Hf": 0.4}, "La": {"effective_coordination_number": 5.74, "oxygen_bond_angstrom": 2.43, "share_of_its_oxygens_on_Si": 0.29, "share_of_its_oxygens_on_Hf": 0.64}}, "Si_O_Si_bridges": 44, "oxygens_on_one_Si": 8, "O_O_bonds": 0}, "structure_from_the_learned_potentials": {"cell_angstrom": [10.5, 10.5, 30.0], "elements": "O Si O Si O O O O O O Si O Si O O O O Si O Si O O O Si O O Si O O O O Si Si Si O O Si O Si O O O O O O O Si Si Si O Si O Si Si O Si O O O O Si O Si Si O O O O O O Si O O Hf O O Hf Hf Hf Hf O Hf O O Hf O Hf Hf Hf Hf O Hf O O O Hf O O Hf Hf O O O O O O O O O O O Hf Hf O O O O O Hf O Hf Hf O Hf Hf O O O Hf O O O O O O O Hf O O O O O O O O O O La O O La O O O O Ba Ba O La La La La O", "tags": "0111001110100100101001000110011000001110001100011101000001111011111110112112122221121222211112211221122221221212112122212112111222211211111212111111111111111111111", "positions_angstrom": [[3.092, 1.121, 7.793], [0.549, 7.645, 11.974], [5.439, 5.501, 9.874], [7.066, 0.791, 11.799], [2.183, 6.984, 6.002], [3.866, 6.94, 8.042], [1.628, 2.236, 9.841], [0.152, 6.532, 10.858], [6.534, 7.063, 11.518], [9.058, 6.115, 8.711], [5.979, 8.551, 10.976], [5.565, 9.463, 7.635], [1.804, 0.98, 8.758], [0.443, 4.469, 9.252], [3.583, 2.873, 5.979], [0.832, 9.074, 6.64], [8.618, 3.485, 12.951], [8.568, 6.41, 7.201], [2.244, 10.195, 9.665], [7.041, 9.083, 8.196], [3.903, 4.361, 8.276], [0.847, 7.304, 13.526], [1.005, 6.893, 8.313], [4.42, 4.039, 6.762], [9.868, 6.897, 6.311], [8.472, 0.382, 12.476], [9.195, 9.56, 13.126], [9.535, 0.22, 5.632], [8.294, 2.97, 8.262], [0.669, 3.846, 11.829], [6.21, 9.902, 11.878], [8.001, 0.454, 6.165], [0.483, 0.132, 6.367], [3.167, 1.306, 6.188], [6.786, 10.088, 5.427], [8.024, 4.979, 6.578], [7.019, 3.356, 13.287], [10.458, 4.619, 14.415], [0.351, 1.008, 14.72], [7.524, 7.674, 7.442], [7.779, 2.079, 5.986], [0.487, 0.898, 7.814], [6.996, 8.854, 9.757], [0.451, 2.19, 13.624], [7.997, 10.326, 7.694], [5.934, 3.531, 6.968], [3.774, 6.914, 6.398], [8.086, 2.888, 9.862], [2.996, 9.504, 10.946], [4.383, 8.612, 10.618], [7.532, 3.424, 6.91], [6.342, 1.989, 12.64], [3.947, 5.738, 9.149], [5.308, 9.598, 6.038], [4.627, 8.132, 5.686], [0.841, 7.464, 6.79], [4.285, 0.281, 5.62], [7.622, 4.366, 10.445], [7.189, 1.588, 10.346], [1.923, 8.417, 11.533], [10.256, 3.594, 13.222], [4.343, 5.45, 5.934], [0.069, 6.046, 9.326], [6.514, 5.448, 11.069], [9.554, 2.481, 10.396], [2.618, 3.048, 18.927], [3.257, 0.024, 12.154], [2.957, 5.531, 10.369], [9.73, 8.628, 11.912], [1.712, 0.873, 5.555], [0.435, 3.277, 10.313], [8.425, 8.798, 14.3], [3.745, 3.14, 22.566], [6.492, 8.433, 19.234], [2.591, 1.286, 20.911], [8.946, 8.386, 24.521], [4.459, 9.755, 17.091], [10.243, 3.135, 24.149], [2.331, 8.388, 23.048], [4.995, 3.136, 24.15], [6.466, 10.136, 22.759], [1.384, 4.698, 19.066], [1.748, 0.631, 15.375], [8.995, 6.635, 22.563], [9.318, 10.093, 20.424], [8.945, 1.388, 24.521], [10.242, 6.635, 24.149], [10.244, 10.135, 24.15], [7.58, 1.386, 23.045], [5.526, 2.488, 16.361], [2.609, 8.449, 20.807], [4.051, 3.175, 20.39], [10.419, 1.356, 20.778], [8.995, 10.134, 22.563], [3.697, 8.388, 24.524], [9.193, 3.188, 20.463], [4.521, 0.822, 15.93], [3.696, 4.892, 24.525], [2.33, 4.889, 23.049], [3.86, 6.683, 20.35], [5.052, 7.068, 18.644], [0.887, 4.886, 24.571], [3.696, 1.389, 24.523], [8.946, 4.887, 24.522], [1.218, 6.638, 22.76], [10.196, 8.27, 16.646], [8.996, 3.136, 22.562], [6.139, 8.385, 24.569], [2.829, 10.312, 18.642], [6.468, 3.135, 22.76], [8.13, 5.214, 16.521], [4.994, 10.135, 24.15], [3.94, 10.121, 20.49], [7.834, 6.921, 18.863], [6.138, 1.385, 24.572], [6.71, 3.214, 14.832], [1.217, 3.136, 22.762], [1.217, 10.138, 22.761], [7.581, 4.886, 23.045], [10.24, 8.241, 20.16], [2.33, 1.387, 23.049], [8.97, 6.648, 20.485], [7.902, 1.424, 20.887], [7.58, 8.386, 23.046], [6.674, 1.431, 19.222], [5.015, 4.915, 20.249], [5.125, 8.405, 20.745], [3.745, 10.137, 22.565], [4.994, 6.635, 24.149], [6.466, 6.635, 22.758], [3.746, 6.639, 22.565], [0.096, 2.948, 18.831], [4.804, 4.348, 16.46], [0.888, 8.386, 24.573], [2.552, 4.851, 20.91], [5.153, 1.47, 20.683], [1.333, 1.363, 19.317], [7.902, 4.871, 20.956], [7.097, 1.46, 17.1], [0.888, 1.385, 24.573], [2.497, 6.4, 18.788], [6.138, 4.885, 24.571], [7.812, 8.432, 20.956], [3.203, 8.498, 16.172], [6.268, 8.894, 17.01], [5.333, 10.22, 18.931], [0.678, 5.105, 17.212], [9.349, 3.413, 16.809], [5.301, 2.759, 18.47], [9.623, 1.271, 15.702], [6.367, 5.108, 18.248], [7.955, 3.131, 18.901], [0.093, 10.162, 13.775], [10.297, 5.091, 20.21], [7.882, 10.107, 18.983], [2.922, 5.812, 16.079], [3.625, 3.376, 11.397], [6.183, 4.601, 12.478], [2.418, 9.394, 14.1], [1.253, 8.441, 18.353], [8.423, 9.903, 16.622], [9.48, 6.642, 15.303], [0.029, 10.446, 18.668]]}, "structure_after_r2SCAN": {"cell_angstrom": [10.5, 10.5, 30.0], "elements": "O Si O Si O O O O O O Si O Si O O O O Si O Si O O O Si O O Si O O O O Si Si Si O O Si O Si O O O O O O O Si Si Si O Si O Si Si O Si O O O O Si O Si Si O O O O O O Si O O Hf O O Hf Hf Hf Hf O Hf O O Hf O Hf Hf Hf Hf O Hf O O O Hf O O Hf Hf O O O O O O O O O O O Hf Hf O O O O O Hf O Hf Hf O Hf Hf O O O Hf O O O O O O O Hf O O O O O O O O O O La O O La O O O O Ba Ba O La La La La O", "tags": "0111001110100100101001000110011000001110001100011101000001111011111110112112122221121222211112211221122221221212112122212112111222211211111212111111111111111111111", "positions_angstrom": [[3.092, 1.121, 7.793], [0.596, 7.718, 11.954], [5.52, 5.698, 9.682], [7.054, 0.848, 11.806], [2.183, 6.984, 6.002], [3.866, 6.94, 8.042], [1.623, 2.242, 9.836], [0.183, 6.602, 10.839], [6.51, 7.094, 11.514], [9.058, 6.115, 8.711], [5.998, 8.588, 10.968], [5.565, 9.463, 7.635], [1.804, 0.98, 8.758], [0.474, 4.5, 9.174], [3.583, 2.873, 5.979], [0.832, 9.074, 6.64], [8.556, 3.506, 12.698], [8.568, 6.41, 7.201], [2.216, 10.168, 9.61], [7.041, 9.083, 8.196], [3.903, 4.361, 8.276], [0.92, 7.418, 13.51], [1.005, 6.893, 8.313], [4.42, 4.039, 6.762], [9.868, 6.897, 6.311], [8.494, 0.457, 12.406], [9.244, 9.673, 13.088], [9.535, 0.22, 5.632], [8.294, 2.97, 8.262], [0.597, 4.028, 11.712], [6.222, 9.943, 11.868], [8.001, 0.454, 6.165], [0.483, 0.132, 6.367], [3.167, 1.306, 6.188], [6.786, 10.088, 5.427], [8.024, 4.979, 6.578], [6.988, 3.458, 13.151], [10.223, 4.717, 14.305], [0.404, 1.242, 14.55], [7.524, 7.674, 7.442], [7.779, 2.079, 5.986], [0.487, 0.898, 7.814], [7.026, 8.878, 9.757], [0.455, 2.353, 13.389], [7.997, 10.326, 7.694], [5.934, 3.531, 6.968], [3.774, 6.914, 6.398], [8.082, 2.939, 9.862], [3.025, 9.555, 10.887], [4.411, 8.677, 10.58], [7.532, 3.424, 6.91], [6.323, 2.002, 12.709], [3.947, 5.738, 9.149], [5.308, 9.598, 6.038], [4.627, 8.132, 5.686], [0.841, 7.464, 6.79], [4.285, 0.281, 5.62], [7.615, 4.442, 10.355], [7.156, 1.674, 10.37], [1.983, 8.471, 11.514], [10.155, 3.727, 13.076], [4.343, 5.45, 5.934], [0.068, 6.064, 9.326], [6.472, 5.506, 10.95], [9.565, 2.51, 10.336], [2.681, 3.668, 18.79], [3.278, 0.162, 12.022], [3.061, 5.478, 10.435], [9.791, 8.712, 11.897], [1.712, 0.873, 5.555], [0.434, 3.322, 10.247], [8.488, 8.954, 14.289], [3.802, 3.776, 22.454], [6.525, 9.038, 19.14], [2.665, 1.929, 20.797], [9.003, 9.023, 24.408], [4.464, 10.448, 17.015], [10.3, 3.772, 24.036], [2.388, 9.024, 22.936], [5.052, 3.772, 24.038], [6.523, 10.772, 22.646], [1.433, 5.315, 18.906], [1.858, 0.952, 15.117], [9.052, 7.271, 22.45], [9.375, 10.741, 20.329], [9.002, 2.025, 24.408], [10.299, 7.271, 24.036], [10.301, 10.771, 24.037], [7.637, 2.022, 22.933], [5.653, 3.09, 16.335], [2.667, 9.077, 20.674], [4.104, 3.767, 20.289], [10.493, 2.011, 20.697], [9.052, 10.771, 22.451], [3.754, 9.025, 24.412], [9.27, 3.839, 20.364], [4.541, 1.526, 15.886], [3.753, 5.529, 24.412], [2.387, 5.525, 22.937], [3.924, 7.272, 20.256], [5.14, 7.615, 18.577], [0.944, 5.522, 24.458], [3.753, 2.025, 24.411], [9.003, 5.524, 24.409], [1.274, 7.274, 22.647], [10.28, 8.797, 16.622], [9.053, 3.772, 22.45], [6.196, 9.021, 24.456], [2.894, 10.955, 18.519], [6.525, 3.772, 22.648], [8.238, 5.573, 16.519], [5.051, 10.771, 24.037], [4.0, 10.735, 20.398], [7.947, 7.598, 18.715], [6.195, 2.022, 24.459], [6.785, 3.59, 14.7], [1.274, 3.772, 22.649], [1.274, 10.774, 22.648], [7.638, 5.522, 22.933], [10.306, 8.899, 20.104], [2.386, 2.023, 22.937], [9.044, 7.308, 20.38], [7.977, 2.034, 20.79], [7.637, 9.023, 22.933], [6.746, 2.004, 19.158], [5.066, 5.505, 20.21], [5.177, 9.021, 20.653], [3.802, 10.773, 22.453], [5.05, 7.271, 24.036], [6.523, 7.272, 22.646], [3.803, 7.275, 22.452], [0.157, 3.572, 18.723], [5.077, 4.986, 16.388], [0.945, 9.022, 24.46], [2.585, 5.466, 20.773], [5.229, 2.07, 20.616], [1.388, 2.0, 19.232], [7.96, 5.523, 20.808], [7.243, 2.059, 17.016], [0.945, 2.021, 24.46], [2.563, 7.016, 18.678], [6.195, 5.521, 24.458], [7.852, 9.052, 20.844], [3.299, 9.09, 16.118], [6.246, 9.528, 16.914], [5.388, 10.836, 18.846], [0.804, 5.69, 17.008], [9.341, 3.698, 16.703], [5.375, 3.347, 18.416], [9.716, 1.575, 15.552], [6.554, 5.674, 18.289], [8.025, 3.695, 18.833], [0.125, 10.337, 13.709], [10.344, 5.748, 20.031], [7.937, 10.702, 18.884], [3.25, 6.463, 16.179], [3.452, 3.28, 11.69], [6.064, 4.591, 12.286], [2.436, 9.574, 14.023], [1.323, 9.073, 18.313], [8.446, 10.293, 16.528], [9.743, 6.92, 15.429], [0.083, 11.093, 18.587]]}, "run_times": ["melt and quench of 2 cells with the learned potential PET-MAD, 64 runs (163 atoms): 2,052 to 6,384 s each on 4 vCPUs (AMD EPYC, Intel Xeon).", "r²SCAN relaxation, 128 runs (163 atoms): 150 to 1,364 s each on 16 vCPUs (AMD EPYC, Intel Xeon).", "HSE06 single point, 4 runs (163 atoms): 572 to 714 s each on 16 vCPUs (AMD EPYC)."]}